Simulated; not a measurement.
{"formula": "Au12Zn6In", "space_group": "R-3", "property": "plasma frequency and Fermi velocity", "method": {"name": "r²SCAN", "program": "The DFT code and BoltzTraP2 26.3.1", "known_error": "In our tests on 28 metals, its plasma frequencies missed the measured ones by 13% in the median and were mostly too high, most of all in the magnets Fe and FeSn, at 1.7 and 2.6 times the measured."}, "notes": ["BoltzTraP2 interpolated the bands from 2754 irreducible k-points. The sums over the Fermi surface are at 300 K, without spin–orbit coupling. The plasma frequency is Drude's, unscreened. All electrons are taken to have one mean free path λ, which isn't calculated. Correlations that make electrons heavier are left out."], "values": {"plasma_frequency_eV": 6.66, "rms_fermi_velocity_1e5_m_per_s": 10.6, "resistivity_times_mean_free_path_1e-16_ohm_m2": 12.4, "lowest_plasma_frequency_eV": 6.39, "highest_plasma_frequency_eV": 7.18, "resistivity_times_mean_free_path_along_best_axis_1e-16_ohm_m2": 10.5, "resistivity_times_mean_free_path_along_worst_axis_1e-16_ohm_m2": 13.6}, "structure": {"cell": {"a": 12.483, "c": 7.046}, "sites": [["Au", "18f", 0.0068, 0.1415, 0.3409], ["Au", "18f", 0.0593, 0.5045, 0.674], ["Zn", "18f", 0.0265, 0.7479, 0.3267], ["In", "3a", 0, 0, 0]], "relaxed_in": "r²SCAN", "starting_structure": "a calculated one from the Alexandria database"}, "ground_state": {"method": "r²SCAN", "program": "dft", "energy_above_hull_meV_per_atom": 29, "magnetic_order": "none"}, "notes_on_the_results": {"notes": ["The plasma frequency is 6.39 eV in the ab plane and 7.18 along c, with a root mean square of 6.66. On their own k-mesh, these sums have 0.25 states per eV and atom at the Fermi level.", "The resistivity times λ is 13.6 × 10⁻¹⁶ Ω m² in the ab plane and 10.5 along c, with a harmonic mean of 12.4."]}, "run_times": {"this_property": ["r²SCAN single point with band energies, 13 runs (19 atoms, 175 k-points): from 20 s (bands at 50 k-points) to 68 s (bands at 688 k-points) on 16 vCPUs (AMD EPYC), summing to 11 min.", "BoltzTraP2, band interpolation and Boltzmann transport, 5 runs (19 atoms, 7 bands): from 7 s (50 irreducible k-points) to 54 s (2,754 irreducible k-points) on 4 vCPUs (AMD EPYC), summing to 1.9 min.", "Together these used 3.1 vCPU-hours."]}}